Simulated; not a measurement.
{"formula": "Ba2VO(PO4)2", "space_group": "C2/c", "property": "refractive index and optical absorption", "method": {"name": "r²SCAN+U by independent particles, moved to HSE06's gap, without excitons, local fields, phonons or spin–orbit coupling", "program": "dft", "known_error": "We have no test on magnets, and in our tests on 54 other crystals with direct gaps over 1.2 eV, it missed the refractive index measured below the gap by 3% on average."}, "notes": ["In a magnet one shift for all transitions is crude, and those within an ion's own shell, which colour many such crystals, are missing.", "The onsets share the error of HSE06's gap. In our tests on seven magnetic oxides of Ti or V, HSE06's gap was 0.9 to 2.2 eV wider than the measured one.", "Coordinates of k are in the reciprocal axes of the conventional cell.", "The remaining notes are on the crystal's structure and ground state.", "A measured crystal that otherwise matches it is reported with a distortion to a lower symmetry, which the calculated one lacks.", "r²SCAN+U can choose the wrong magnetic order, or give one to a crystal that really has none.", "A U can give moments to a compound with one d electron that really has none, as it does the metal SrVO₃, and VO₂, whose ions really pair."], "caution": "The crystal's structure or ground state is in some doubt; see the notes after the results.", "values": {"refractive_index_at_long_wavelengths": 1.69, "electronic_permittivity": 2.86, "refractive_index_at_589_nm": 1.71, "refractive_index_at_589_nm_by_polarisation": {"at 6° from c": 1.69, "nearly perpendicular to the bc plane": 1.69, "along b": 1.75}, "birefringence_at_long_wavelengths": 0.062, "birefringence_at_589_nm": 0.065, "abbe_number": 52, "onset_of_direct_absorption_at_1_per_μm_eV": 3.98, "onset_above_band_gap_eV": 0.02, "onset_of_direct_absorption_at_10_per_μm_eV": 6.42, "direct_absorption_at_589_nm_per_μm": 0, "efficiency_of_an_ideal_solar_cell_0.5_μm_thick_by_direct_absorption_percent": 0.0}, "structure": {"cell": {"a": 17.633, "b": 5.483, "c": 9.453, "beta": 110.28}, "sites": [["Ba", "8f", 0.1628, 0.0183, 0.3271], ["V", "4e", 0, 0.5655, 0.25], ["P", "8f", 0.1306, 0.4688, 0.5743], ["O", "4e", 0, 0.8626, 0.25], ["O", "8f", 0.0556, 0.401, 0.4351], ["O", "8f", 0.1037, 0.4868, 0.7149], ["O", "8f", 0.1694, 0.29, 0.0582], ["O", "8f", 0.1909, 0.2572, 0.6016]], "relaxed_in": "r²SCAN+U (U = 1 eV on V)", "starting_structure": "a calculated one from the Materials Project"}, "ground_state": {"method": "r²SCAN+U", "program": "dft", "energy_above_hull_meV_per_atom": 0, "magnetic_order": "ferromagnetic", "kind_of_order_is_decided_in_this_method": false}, "notes_on_the_results": {"notes": ["Every transition is moved up by 1.66 eV, which makes the least direct gap 3.98 eV, as in HSE06. That is also its band gap, to within 0.02 eV.", "The transition across r²SCAN+U's least direct gap, at the zone-boundary point k = (1, 0, 0), is weak: its Kane energy 2|p|²/m is 0.01 eV, as a mean over polarisations. That is summed over the 2 transitions within about 0.03 eV of the lowest. The first transition at that point whose mean Kane energy is 1 eV or more lies 2.87 eV higher.", "Some polarisation reaches 1 per μm at 3.98 eV, and each has done so by 5.42 eV. But they don't all reach it at once until 5.88 eV.", "Up to 11 eV, the mean ε₂, smoothed, has peaks of 0.35 at 5.9 eV, 1.7 at 7.7 eV, 2.2 at 9.0 eV and 2.6 at 10.5 eV.", "The remaining notes are on the crystal's structure and ground state.", "The magnetic order is undecided, since the lowest states are too close to rank with confidence."]}, "run_times": {"this_property": ["HSE06 single point with band energies (28 atoms, 16 k-points, bands at 1 k-point, spin-polarised): 42 s on 16 vCPUs (AMD EPYC).", "r²SCAN+U single point with independent-particle optics, 2 runs (28 atoms, 120 k-points, spin-polarised): 86 s (1 k-point for the optics, 71 empty bands) and 29 min (119 empty bands) on 16 vCPUs (AMD EPYC).", "Together these used 8.3 vCPU-hours."]}}